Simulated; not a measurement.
{"formula": "MgPdAgZn", "space_group": "F-43m", "property": "optical response and colour of a metal", "method": {"name": "r²SCAN", "program": "dft", "known_error": "In our tests on 21 metals, its reflectance near 633 nm missed the measured one by 4 percentage points in the median, but by 19 to 28 in copper, TiN and AuAl₂, and in an earlier test by 38 in VN."}, "notes": ["The spectrum is that of independent particles, without local fields or spin–orbit coupling. The free electrons' damping isn't calculated, but taken as 0.1 eV. The transitions between bands are smeared by 0.1 eV, and their lifetimes, which would smooth peaks and dips, are left out.", "A reflectance is a flat surface's at normal incidence, and the colour is that of its mirror reflection in daylight. They and ε are means over polarisations. The film is free-standing and has that mean ε, and the sunlight is AM1.5G. The sphere is far smaller than the wavelength, and a value for a range is a mean over photon energy. The dip is the lowest clear local minimum from 390 to 750 nm, and its place is only rough.", "r²SCAN puts the filled d bands of Ag too high, so any transitions from them begin too low, in a true metal by some tenths of an eV.", "The lowest plasmon is taken as the first energy at which ε₁ rises through zero with an ε₂ under 2, or under 5 if that zero is sharp. The strongest peak of energy loss can lie far higher. Over 8 eV ε₁ often grazes zero, so the plasmon can be many eV wide, and another zero could have counted. Its energy hasn't been tested against measurement."], "structure": {"cell": {"a": 6.291}, "sites": [["Mg", "4a", 0, 0, 0], ["Pd", "4c", 0.25, 0.25, 0.25], ["Ag", "4d", 0.75, 0.75, 0.75], ["Zn", "4b", 0.5, 0.5, 0.5]], "relaxed_in": "r²SCAN", "starting_structure": "a calculated one from the Open Quantum Materials Database"}, "values": {"unscreened_plasma_energy_of_free_electrons_eV": 8.63, "lowest_plasmon_eV": 8.78, "interband_onset_eV": null, "reflectance_percent": {"450 nm": 37, "550 nm": 90, "633 nm": 95, "650 nm": 95}, "permittivity_at_633_nm": {"ε1": -14, "ε2": 1.6}, "dip_in_reflectance": {"wavelength_nm": 400, "reflectance_percent": 28}, "interband_ε2": {"0.5 eV": 31, "0.75 eV": 7.2, "1 eV": 3.3, "1.25 eV": 1.9, "1.5 eV": 1.1, "2 eV": 0.55, "3 eV": 4.4, "5 eV": 4.6}, "plasmonic_quality_−ε1/ε2_at_633_nm": 9.2, "colour_CIELAB": {"L*": 95, "a*": -8, "b*": 41, "C*": 41}, "sunlight_absorbed_by_an_opaque_piece_percent": 15, "daylight_through_a_10_nm_film_percent": 67, "absorption_of_a_small_sphere_in_water_um2_per_um3": {"400 to 700 nm": 42, "700 to 1350 nm": 0.6}, "mean_interband_ε2_from_800_to_2500_nm": 5.8}, "ground_state": {"method": "r²SCAN", "program": "dft", "energy_above_hull_meV_per_atom": 32, "magnetic_order": "none"}, "notes_on_the_results": {"notes": ["The mean ε₁ first rises through zero at 2.93 eV, but with an ε₂ of 4.3 that is too damped to count as a plasmon. With such a loss a zero counts only if its width is under a fifth of its energy, and this one's width is 1.38 eV. The lowest zero that is sharp, or has little loss, is the plasmon at 8.78 eV.", "Up to 8 eV, the mean ε₂ of the transitions between bands has a local peak of 11 at 3.6 eV. It is already over 1 at 0.3 eV, the lowest energy that is looked at, so no onset is given. But it falls under 1 higher up. Counting only energies below 5 eV, it stays there longest from 1.54 eV, and that stretch ends at 2.36 eV. A clear window, in which it stays under 1 just above the plasmon, is looked for only where the plasmon lies under 5 eV.", "Between 0.5 and 5 eV, a small sphere of it in water absorbs with its most prominent peak at 2.50 eV, where its cross-section for each volume is 117 μm² per μm³ and ε is −4.0 + 2.2i. The sphere's plasmon needs ε₁ near −3.5 and a small ε₂."]}, "run_times": {"this_property": ["r²SCAN single point with independent-particle optics (4 atoms, 1,024 k-points, 56 bands, k·p interpolation between the k-points): 22 s on 4 vCPUs (AMD EPYC)."]}}